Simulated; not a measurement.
{"step": "AlH(CH3)2* → AlH(CH3)* + CH3*", "covered_by": "F*, 10 in the cell, or 9.8 a nm²", "face": "IrAl(110)", "about": "Part of a network of reactions for the thermal atomic layer deposition of IrAl on itself. The slab was cut from the crystal at rev-vdW-DF2's lattice (a = 3.006 Å), and is 6.5 Å thick, with its lowest 50% of atoms held and Al and Ir outermost. In rev-vdW-DF2 it had the lowest surface energy, by only 1 to 3%, of 8 endings of 5 low-index faces that aren't polar, each in its smallest cell, at chemical potentials midway between those of the film's equilibria with its two neighbouring solids. In rev-vdW-DF2's tests of this slab with Cl, CO and an adatom, a finer k-mesh than the energies' moved an energy of adsorption by up to 0.04 eV (2.2%), a wider cell (where the site was the same) by 0.02 eV (1.0%), and more held layers by 0.08 eV (4.1%), where the percentages are of those energies' mean size.", "method": "Plane-wave PAW DFT in our DFT code. rev-vdW-DF2 made the structures and vibrations, from starts that learned potentials proposed, and r²SCAN+rVV10, optB88-vdW and RPBE are single points on those structures. optB88-vdW is close kin to rev-vdW-DF2, so their agreement shows little. RPBE has no dispersion, so it binds large fragments too weakly, to the slab and to each other. A star marks what is adsorbed. Energies are electronic, with no zero-point energy unless they say so. PET-MAD ran with D3 dispersion. The slab is Al32Ir32, with its lowest 32 atoms held, in a cell of 1.02 nm² by 25 Å, with a dipole correction. Its k-mesh is 2×2 shifted for structures and 3×3 for energies, which are extrapolated from a Gaussian smearing of 0.2 eV. Each energy had a search for lower electronic states. rev-vdW-DF2's also tested for a magnet, and the other methods have spin only where it found one. In a bond or a structure the slab's atoms are marked (s) and the layer's (l), and z is from the slab's highest atom under the layer alone. Atoms count as bonded within 1.22 times the sum of their covalent radii plus 0.1 Å, and hollows of different stacking aren't told apart. Wavenumbers are with the slab held still, so by the reduced mass the stretch of a bond to one of its atoms is too low, by up to about half where that atom is much the lighter. The layer is held still too, so the stretch of a heavy atom's bond to one of its light atoms can be several times too low. The layer's copies are spectators, and whatever the equation names is added to them. Every structure has that same count, which stay whole on the slab but are arranged anew, and its energy is taken against the layer alone, as its own search arranged it, which needn't be the lowest way. What is added can squeeze the spectators into the rest of a small cell, which can cost more than on a wide face at this coverage. Only a metal atom that is added, bare or in a complex, may bond to spectators, and not if one of its ligands is their like. Any other bond to one counts as another species, and so as another step. Whether such a layer would form, or last at a process's temperature, isn't tested here. Each reactant and product is at its lowest found, in a cell of its own with the whole layer. But AlH(CH3)2* was sought by landing the free molecule, so a lower form may lie behind a barrier. A path may pass through such a form, and the values still count from the given one.", "the_layer_alone_in_rev-vdW-DF2": {"copies_by_their_bonds": {"F to 1 Al": 4, "F to 2 Al and 1 Ir": 2, "F to 1 Al and 1 Ir": 2, "F to 2 Al": 2}, "it_rebuilds_the_face": "It moves atoms of the slab by up to about 1.5 Å."}, "search": "The learned potential PET-MAD began 18 scans and 40 guesses with the bonds half made, tried tops in 80 further arrangements of the spectators, and refined the lowest. A further search put DFT's top on the clean face among the spectators. DFT tried only the lowest few paths, and a lower one may exist. Moves between sites, of the spectators too, are taken to be faster than the step.", "known_errors": ["Against 15 barriers of small molecules on Ru, Rh, Ir and NiAl, derived from measurements (three are those of functionals that match molecular beams, one of them RPBE), the mean absolute error was 0.41 eV (46% of the mean size) in rev-vdW-DF2, 0.50 (55%) in r²SCAN+rVV10, 0.35 (39%) in optB88-vdW and 0.16 (18%) in RPBE. On average rev-vdW-DF2 put the 7 from the gas 0.56 eV (77%) too low, the 5 splittings on the surface 0.29 eV (31%) too low and the 3 recombinations 0.28 eV (22%) too high. In rev-vdW-DF2, 29 differences between them of over 0.2 eV (0.87 on average) were 58% off, and 86% had the right sign. So rev-vdW-DF2 missed our pass mark (0.2 eV and 25%, with differences under 50% off and 85% right in sign). RPBE met it. Trends between faces are barely tested. No measured case had a halogen, a precursor or a large ligand, or was on Mo or a silicide.", "In all 26 whole reactions that were checked against tabulated enthalpies (of metal halides, carbonyls and RuO₄), all four methods put the way from the gaseous precursor to the film too far uphill, by a mean 1.6 to 1.9 eV a molecule (47% to 57% of the mean size). Their spread doesn't show this error, and how it's shared among the steps is unknown.", "That check is of clean faces. Among spectators only two values were checked, water's binding among O on Ru and CO's barrier to burning among O on Rh (with 0.44 of a layer, against the measured 0.5), and the mean absolute error was 0.18 eV (20% of the mean size) in rev-vdW-DF2, 0.33 (37%) in r²SCAN+rVV10, 0.18 (21%) in optB88-vdW and 0.27 (30%) in RPBE. These are too few for a pass.", "A lower arrangement may exist. A fragment that is no step's reactant has seldom had such a start.", "Of 161 random states and tops on covered faces, a search twice as long from another seed found one lower by over 0.1 eV for 29 (18%), by 1.12 eV at most, and only a higher one for 25. It found one for 1 of the 2 that had none.", "In 14 random cases with no spin in the narrower cells, VASP's r²SCAN+rVV10 gave the saddles' heights over their two ends within 0.008 eV of this program's on average (1.0% of their mean size), and 0.04 eV at worst."], "outcome": "The top is a saddle that was converged on DFT's forces, with a negative curvature along its mode. DFT relaxations from its two sides gave the structures before and after it. Those could stop at 0.05 eV/Å, so either may be a shelf and no true minimum.", "top_above_the_reactants_eV": {"covered": {"rev-vdW-DF2": 0.2, "r²SCAN+rVV10": 0.25, "optB88-vdW": 0.21, "RPBE": 0.33, "range": "0.13 eV, 53% of their mean size (0.05 eV without RPBE)"}}, "top_above_the_free_molecule_eV": {"covered": {"rev-vdW-DF2": -3.88, "r²SCAN+rVV10": -4.44, "optB88-vdW": -3.72, "RPBE": -2.72, "range": "1.72 eV, 47% of their mean size (0.72 eV without RPBE)", "signs": "agree"}, "clean": {"rev-vdW-DF2": -2.49, "r²SCAN+rVV10": -2.95, "optB88-vdW": -2.36, "RPBE": -1.63}}, "top_above_the_products_eV": {"covered": {"rev-vdW-DF2": 0.63, "r²SCAN+rVV10": 0.78, "optB88-vdW": 0.68, "RPBE": 0.88, "range": "0.25 eV, 34% of their mean size (0.15 eV without RPBE)"}, "clean": {"rev-vdW-DF2": 0.71, "r²SCAN+rVV10": 0.71, "optB88-vdW": 0.68, "RPBE": 0.83}}, "reaction_energy_eV": {"covered": {"rev-vdW-DF2": -0.43, "r²SCAN+rVV10": -0.53, "optB88-vdW": -0.47, "RPBE": -0.55, "range": "0.12 eV, 24% of their mean size (0.10 eV without RPBE)", "signs": "agree"}}, "rise_of_the_top_from_the_clean_face_eV": {"rev-vdW-DF2": -1.39, "r²SCAN+rVV10": -1.49, "optB88-vdW": -1.36, "RPBE": -1.09, "range": "0.40 eV, 30% of their mean size (0.13 eV without RPBE)", "signs": "agree"}, "entrance": "PET-MAD pressed the molecule through the layer onto the slab and lifted it off in several ways, and DFT relaxed only the highest point of the lowest one or two, with the height of its centre held and springs that keep its bonds from stretching far, which can raise it. A point whose layer then moved by over 0.8 Å is passed over, so the easiest way in may be lower. It lay 3.6 Å from the slab, and at -0.83 eV against the free molecule in rev-vdW-DF2. So no clear barrier over the gas was seen, but the potential may hide one further in.", "rates": {"about": "By transition-state theory, at kT/h over the highest in free energy of the top and the two sides, with no tunnelling, diffusion or count of equivalent paths. Where two fragments meet, a constant is per site, and is to be multiplied by both coverages. The adsorbate's atoms vibrate harmonically on a rigid slab, with imaginary modes and those under 50 cm⁻¹ raised to that, which understates the entropy of what is loosely bound. They leave out the layer's own vibrations and the entropy of its arrangements.", "°C": [200, 300, 400], "forward": {"rev-vdW-DF2_zero_point_change_to_the_top_eV": -0.01, "rev-vdW-DF2_prefactor_over_the_top_at_300_°C_per_s": "3.5e+12", "log10_rate_constant_per_s": {"rev-vdW-DF2": [10.5, 10.9, 11.1], "r²SCAN+rVV10": [9.9, 10.4, 10.7], "optB88-vdW": [10.4, 10.8, 11.0], "RPBE": [9.1, 9.7, 10.1], "range": [1.4, 1.2, 1.0], "range_without_RPBE": [0.6, 0.5, 0.4]}}, "backward": {"rev-vdW-DF2_zero_point_change_to_the_top_eV": -0.02, "rev-vdW-DF2_prefactor_over_the_top_at_300_°C_per_s": "3.4e+12", "log10_rate_constant_per_s": {"rev-vdW-DF2": [6.0, 7.1, 7.9], "r²SCAN+rVV10": [4.4, 5.8, 6.8], "optB88-vdW": [5.4, 6.7, 7.6], "RPBE": [3.3, 5.0, 6.1], "range": [2.7, 2.1, 1.8], "range_without_RPBE": [1.6, 1.3, 1.1]}}, "from_the_gas": {"about": "Of an ideal gas that is trapped at every collision, and then either leaves or takes this step, on 15 sites a nm². It assumes a free way to where the path begins, which may be a ready hole in the layer, so the real chance may be orders of magnitude lower.", "collisions_per_site_and_s_at_10_Pa": [11000.0, 9600.0, 8900.0], "log10_chance_per_collision_if_the_way_in_is_free": {"rev-vdW-DF2": [0.0, 0.0, 0.0], "r²SCAN+rVV10": [0.0, 0.0, 0.0], "optB88-vdW": [0.0, 0.0, 0.0], "RPBE": [0.0, 0.0, 0.0], "range": [0.0, 0.0, 0.0], "range_without_RPBE": [0.0, 0.0, 0.0]}}}, "in_rev-vdW-DF2": {"apart": {"AlH(CH3)2*": "Al to 2 Al and 2 Ir; C to 1 Ir; H to 1 Ir; Al to a spectator's F (×2)", "AlH(CH3)*": "Al to 2 Al and 1 Ir; H to 1 Ir; Al to a spectator's F (×2)", "CH3*": "C to 1 Al and 1 Ir; H to 1 Al"}, "along_the_path": {"before": {"eV_against_the_top_on_the_structures_mesh": -0.01, "parting_Al1–C6_Å": 2.43, "bonded": "Al to 2 Al and 2 Ir; C to 1 Ir; H to 1 Ir; Al to a spectator's F (×2)"}, "top": {"eV_against_the_top_on_the_structures_mesh": 0.0, "parting_Al1–C6_Å": 2.78, "bonded": "Al to 2 Al and 1 Ir; C to 1 Ir; H to 1 Ir; Al to a spectator's F (×2)"}, "after": {"eV_against_the_top_on_the_structures_mesh": -0.46, "parting_Al1–C6_Å": 3.86, "bonded": "Al to 1 Al and 1 Ir; C to 1 Ir; H to 1 Ir; Al to a spectator's F (×3)"}}, "at_the_top": {"bonds_to_the_slab_Å": {"Al1–Ir(s)": [2.65], "Al1–Al(s)": [2.88, 3.04], "C6–Ir(s)": [2.22], "H10–Ir(s)": [1.65]}, "own_bonds_Å": {"Al1–C2": 1.93, "Al1–H10": 1.91}, "bader_charge_e": 1.21, "bader_charges_e": {"Al1": 2.37, "C2": -0.72, "C6": -0.25}, "work_function_eV": {"the_layer_alone": 6.72, "with_it": 6.17}, "wavenumbers_cm-1": "72 84 133 150 162 208 237 290 360 408 410 653 657 703 739 764 873 1186 1237 1398 1402 1408 1446 1925 2915 2944 2956 3015 3036 3036", "to_the_nearest_spectators_Å": ["Al1–F(l) 1.86", "Al1–F(l) 1.86", "H7–F(l) 2.76"], "structure_Å": "Al1 0.00 0.00 0.94; C2 0.18 0.53 2.80; H3 -0.27 -0.23 3.47; H4 -0.32 1.49 2.99; H5 1.24 0.61 3.05; C6 -1.50 -2.32 0.69; H7 -2.37 -2.98 0.84; H8 -0.66 -2.85 1.16; H9 -1.75 -1.44 1.31; H10 0.84 1.48 0.07; Al(s) 1.36 -1.67 -0.97; Al(s) -1.94 0.72 -1.28; Ir(s) 0.83 0.82 -1.43; Ir(s) -1.22 -1.81 -1.44; F(l) 1.15 -1.46 0.84; F(l) -1.70 0.65 0.52; F(l) -4.38 -4.78 1.46"}}, "doubts": ["Some of these results are doubtful; see the notes after them."], "notes_on_the_results": {"doubts": ["AlH(CH3)2*, with the layer, moves an atom of the slab by about 1.69 Å, so it doesn't simply lie on the face as that was cut.", "In rev-vdW-DF2 1 of 5 starts of AlH(CH3)2* didn't stay as they were. The lowest of those became Al(CH3)2* + H*, 0.86 eV above the given state, which may be short-lived.", "On PET-MAD 22 of 112 starts of AlH(CH3)2* broke up, so it may split where it reaches the slab, as most of those starts put it in a ready hole in the layer. Its state is only the lowest that stayed whole.", "AlH(CH3)*, with the layer, moves an atom of the slab by about 1.54 Å, so it doesn't simply lie on the face as that was cut.", "AlH(CH3)* on the clean face is 0.80 eV higher in rev-vdW-DF2 in the lowest pose found with no bond past the usual limit.", "CH3*, with the layer, moves an atom of the slab by about 1.55 Å, so it doesn't simply lie on the face as that was cut.", "In rev-vdW-DF2 4 of 5 starts of CH3* didn't stay as they were. The lowest of those moved an atom of the surface by 2.1 Å, 0.36 eV below the given state, which may be short-lived.", "On a rigid slab the saddle has no imaginary mode, so its lowest one is left out of the rates.", "The top, with the layer, moves an atom of the slab by about 1.43 Å, so it doesn't simply lie on the face as that was cut."]}, "run_times": ["a search for a fragment's layers with the learned potential PET-MAD (84 atoms): 1,885 s on 16 vCPUs (AMD EPYC).", "anneals by molecular dynamics, and relaxations with a learned potential, and not DFT (74 atoms): 93 s on one shared H100.", "relaxations with a learned potential, and not DFT (74 atoms): 2 s on one shared H100.", "rev-vdW-DF2 relaxation of a slab in our DFT code, 5 runs (74 atoms): 43 to 91 s each on 16 vCPUs (AMD EPYC).", "rev-vdW-DF2 single point on a slab in our DFT code, with a search for lower electronic states, 4 runs (74 to 84 atoms): 24 to 481 s each on 16 vCPUs (AMD EPYC, Intel Xeon).", "a search for a fragment's poses with the learned potential PET-MAD (74 atoms): 542 s on 16 vCPUs (AMD EPYC).", "a search for a step's saddles with the learned potential PET-MAD, 3 runs (74 to 84 atoms): 724 to 2,232 s each on 16 vCPUs (AMD EPYC, Intel Xeon).", "a search for a fragment's poses among spectators with the learned potential PET-MAD (84 atoms): 1,240 s on 16 vCPUs (AMD EPYC).", "rev-vdW-DF2 search for a saddle and its ends in our DFT code, with the learned potential PET-MAD choosing the steps (84 atoms): 3,848 s on 16 vCPUs (Intel Xeon).", "r²SCAN+rVV10 single point on a slab in our DFT code, with a search for lower electronic states, 2 runs (74 to 84 atoms): 106 to 118 s each on 16 vCPUs (AMD EPYC).", "optB88-vdW single point on a slab in our DFT code, with a search for lower electronic states, 2 runs (74 to 84 atoms): 34 to 78 s each on 16 vCPUs (AMD EPYC).", "RPBE single point on a slab in our DFT code, with a search for lower electronic states, 2 runs (74 to 84 atoms): 60 to 73 s each on 16 vCPUs (Intel Xeon).", "rev-vdW-DF2 force constants of an adsorbate by finite differences in our DFT code, 2 runs (84 atoms): 364 to 542 s each on 16 vCPUs (AMD EPYC, Intel Xeon)."]}